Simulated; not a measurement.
{"formula": "CsTa(PO4)2", "space_group": "C2/m", "property": "electronic permittivity and Born charges", "method": {"name": "HSE06 perturbation theory, with the ions held, on the structure from r²SCAN", "program": "dft", "known_error": "In our tests of HSE06 on 19 crystals without moments, the electronic permittivity was typically 2% from the measured one, and at worst 35% too low."}, "notes": ["The indices and the reflectance, at normal incidence, hold well below the gap and above the vibrations, and the polarisability is by Clausius and Mossotti's relation. A single permittivity is a mean over directions, and the single index and the reflectance follow from the mean electronic permittivity. The principal indices are listed lowest first, and the birefringence is their spread.", "Tensors have x along a and y in the plane of a and b, and a Born tensor is that of the atom at its site's listed position, with a row for each direction of the field. An element's sites are numbered in the structure's order.", "The structure's stability wasn't tested in HSE06.", "The values leave out spin–orbit coupling.", "The remaining notes are on the crystal's structure and ground state.", "In a wide-gap oxide of Ti, V, Nb, Ta, Mo or W, the gap in r²SCAN is typically 0 to 15% below the measured edge of absorption, by our tests."], "values": {"electronic_permittivity": 2.67, "refractive_index": 1.63, "principal_refractive_indices": [1.586, 1.656, 1.659], "birefringence": 0.072, "reflectance_below_the_gap": 0.058, "electronic_polarisability_Å3_per_formula_unit": 17.3, "electronic_permittivity_tensor": [[2.75, 0, 0.01], [0, 2.74, 0], [0.01, 0, 2.52]], "born_charges_e": [{"site": "Cs", "mean": 1.35, "tensor": [[1.25, 0, 0], [0, 1.25, 0], [-0.05, 0, 1.55]]}, {"site": "Ta", "mean": 6.52, "tensor": [[7.4, 0, -1.02], [0, 7.19, 0], [0.56, 0, 4.96]]}, {"site": "P", "mean": 4.27, "tensor": [[4.55, 0, 0.56], [0, 4.68, 0], [-0.35, 0, 3.58]]}, {"site": "O1", "mean": -2.23, "tensor": [[-4.11, 0, -1.58], [0, -1.13, 0], [-1.06, 0, -1.46]]}, {"site": "O2", "mean": -1.54, "tensor": [[-1.34, 0, 0.04], [0, -1.31, 0], [0.27, 0, -1.98]]}, {"site": "O3", "mean": -2.21, "tensor": [[-1.71, -1.16, 0.75], [-1.11, -3.23, 1.38], [0.44, 0.82, -1.7]]}]}, "structure": {"cell": {"a": 8.737, "b": 5.246, "c": 8.879, "beta": 93.39}, "sites": [["Cs", "2a", 0, 0, 0], ["Ta", "2c", 0, 0, 0.5], ["P", "4i", 0.3563, 0, 0.6922], ["O", "4i", 0.2113, 0, 0.5813], ["O", "4i", 0.322, 0, 0.8531], ["O", "8j", 0.0486, 0.2636, 0.3521]], "relaxed_in": "r²SCAN", "starting_structure": "a calculated one from the Materials Project"}, "ground_state": {"method": "r²SCAN", "program": "dft", "energy_above_hull_meV_per_atom": 0, "magnetic_order": "none"}, "run_times": {"this_property": ["HSE06 single point (12 atoms, 18 k-points): 10 s on 16 vCPUs (AMD EPYC).", "HSE06 DFPT permittivity and Born charges with their ground state (12 atoms, 18 k-points, further k-points of its own for the field's response): 44 s on 16 vCPUs (AMD EPYC).", "Together these used 14 vCPU-minutes."]}}